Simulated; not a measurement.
{"formula": "C14H10CdN12S2", "space_group": "C2/c", "property": "refractive index and optical absorption", "method": {"name": "r²SCAN+rVV10 by independent particles, moved to HSE06's gap, without excitons, local fields, phonons or spin–orbit coupling", "program": "dft", "known_error": "In our tests on 54 crystals with direct gaps over 1.2 eV, it missed the refractive index measured below the gap by 3% on average, while Abbe numbers were about a quarter too high, and absorption near the edge was often only half the measured."}, "notes": ["Local fields would lower the index and the absorption most for light polarised perpendicular to its chains.", "The onsets share the error of HSE06's gap. In our tests on 150 semiconductors to which it gave 1 to 4 eV, HSE06 missed the measured gap by 0.3 eV on average, and was up to about 1 eV too narrow in ionic ones.", "Coordinates of k are in the reciprocal axes of the conventional cell.", "The remaining notes are on the crystal's structure and ground state.", "The gap in r²SCAN+rVV10 is typically 20 to 30% too narrow, by our tests."], "values": {"refractive_index_at_long_wavelengths": 1.81, "electronic_permittivity": 3.29, "refractive_index_at_589_nm": 1.87, "refractive_index_at_589_nm_by_polarisation": {"along b": 1.63, "along a": 1.91, "perpendicular to the ab plane": 2.04}, "birefringence_at_long_wavelengths": 0.371, "birefringence_at_589_nm": 0.407, "abbe_number": 22, "onset_of_direct_absorption_at_1_per_μm_eV": 3.78, "onset_above_band_gap_eV": 0.07, "onset_of_direct_absorption_at_10_per_μm_eV": 4.56, "direct_absorption_at_589_nm_per_μm": 0, "efficiency_of_an_ideal_solar_cell_0.5_μm_thick_by_direct_absorption_percent": 0.3}, "structure": {"cell": {"a": 25.83, "b": 7.156, "c": 10.988, "beta": 114.89}, "sites": [["Cd", "4e", 0, 0.0955, 0.25], ["C", "8f", 0.0638, 0.1327, 0.584], ["C", "8f", 0.0647, 0.3585, 0.0954], ["C", "8f", 0.1102, 0.3549, 0.3068], ["C", "8f", 0.1931, 0.1016, 0.0608], ["C", "8f", 0.1991, 0.5032, 0.817], ["C", "8f", 0.221, 0.018, 0.9909], ["C", "8f", 0.2256, 0.4149, 0.7455], ["N", "8f", 0.0585, 0.1012, 0.4744], ["N", "8f", 0.0605, 0.3066, 0.2103], ["N", "8f", 0.1139, 0.4355, 0.1157], ["N", "8f", 0.1426, 0.4316, 0.2514], ["N", "8f", 0.2199, 0.1357, 0.1923], ["N", "8f", 0.2247, 0.4643, 0.4473], ["H", "8f", 0.0312, 0.3375, -0.0039], ["H", "8f", 0.1233, 0.3385, 0.4132], ["H", "8f", 0.1486, 0.1414, 0.0106], ["H", "8f", 0.1993, 0.0083, 0.3837], ["H", "8f", 0.2036, 0.3906, 0.6385], ["S", "8f", 0.0711, 0.1776, 0.7356]], "relaxed_in": "r²SCAN+rVV10", "starting_structure": "a measured one from the Crystallography Open Database"}, "ground_state": {"method": "r²SCAN+rVV10", "program": "dft", "energy_above_hull_meV_per_atom": 268, "magnetic_order": "none"}, "notes_on_the_results": {"notes": ["Every transition is moved up by 0.88 eV, which makes the least direct gap 3.74 eV, as in HSE06. The band gap in HSE06 is 3.71 eV, and without phonons nothing is absorbed between the two.", "The transition across r²SCAN+rVV10's least direct gap, at a point near k = (0.34, 0, 0.34), is weak: its Kane energy 2|p|²/m is 0.04 eV, as a mean over polarisations. That is summed over the 2 transitions within about 0.03 eV of the lowest. The first transition at that point whose mean Kane energy is 1 eV or more lies 1.30 eV higher.", "Some polarisation reaches 1 per μm at 3.74 eV, and at 4.07 eV all of them do, a spread of 0.33 eV. The first polarisation lies nearly perpendicular to the bc plane and the last at 13° from c, 71° apart.", "Up to 11 eV, the mean ε₂, smoothed by 0.1 eV, has 5 peaks, of which the lowest in energy and the most prominent are 2.5 at 4.8 eV, 4.4 at 5.5 eV, 4.0 at 6.7 eV and 3.3 at 7.9 eV."]}, "run_times": {"this_property": ["HSE06 single point with band energies (78 atoms, 9 k-points, bands at 6 k-points): 59 s on 32 vCPUs (Intel Xeon).", "r²SCAN+rVV10 single point with independent-particle optics (78 atoms, 24 k-points, 12-point k-mesh for the optics, 366 bands, k·p interpolation between the k-points): 60 s on 16 vCPUs (AMD EPYC).", "r²SCAN+rVV10 single point with independent-particle optics (78 atoms, 24 k-points, 1 k-point for the optics, 115 empty bands): 51 s on 16 vCPUs (AMD EPYC).", "Together these used 61 vCPU-minutes."]}}